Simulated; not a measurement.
{"title": "First ligand exchange, on hydroxylated α-Al₂O₃(0001), with 15.3 bridging OH per nm²: NiCp₂ binds at O–H and loses Cp as CpH", "sort": "first ligand exchange", "process": "Steps of this sort occur in a precursor's half-cycle of atomic layer deposition. These molecules and this surface are one of many combinations that were calculated for comparison, and need not be a working process.", "equation": "O–H* + NiCp₂ → O–Ni(C₅H₅)* + CpH", "notation": "A star marks what is bound to the surface. Cp is cyclopentadienyl.", "surface": "hydroxylated α-Al₂O₃(0001), with 15.3 bridging OH per nm²", "molecules": ["NiCp₂, bis(cyclopentadienyl)nickel", "CpH, cyclopentadiene"], "series": [{"series": "on several surfaces: NiCp₂ binds at X–H and loses Cp as CpH", "what_changes": "the surface", "here": "hydroxylated α-Al₂O₃(0001), with 15.3 bridging OH per nm²"}, {"series": "on hydroxylated α-Al₂O₃(0001), with 15.3 bridging OH per nm²: M(C₅H₅)₂ binds at O–H and loses Cp as CpH", "what_changes": "the central atom M", "here": "Ni"}, {"series": "on hydroxylated α-Al₂O₃(0001), with 15.3 bridging OH per nm²: NiL₂ binds at O–H and loses L as HL", "what_changes": "the ligand L", "here": "Cp"}], "method": {"slab": "The slab was cut from the bulk crystal, with 4 Al–O₃–Al layers, of which the lowest is held. Each outer Al was replaced by three H. Its back is bare and relaxed. The cell has r²SCAN+rVV10's own lattice constants. For this record DFT relaxed all but the 35 held atoms of the slab's 154 (Al₄₉H₂₁O₈₄), in a periodic cell of 12.58 by 12.58 Å at 120° (1.37 nm²) that is 25 Å high.", "dft": "Plane-wave PAW DFT in our DFT code, with a cutoff of 540 eV (around which the plane waves fade out), the Γ point alone, Gaussian smearing of 0.01 eV and a dipole correction. Each gas is one molecule in a box, at the same cutoff. Structures were converged on r²SCAN+rVV10's own forces, to 0.03 eV/Å unless a doubt says otherwise, by our optimiser, in which a learned potential only chooses the next point. Each energy is then a single point with a search for lower electronic states, magnetic ones included. The values in HSE06-D3(BJ), rev-vdW-DF2, RPBE and ωB97M-V are such single points on r²SCAN+rVV10's structures, and not those methods' own minima or saddles. RPBE has no dispersion term, so can put a state that dispersion binds, as it does a large adsorbed molecule, far too high.", "search": "Paths were searched with the potential PET-MAD (PET-MAD-S 1.6, learned from r²SCAN without spin), with D3(BJ) added. From 28 choices of reacting atoms it relaxed 224 poses with the bonds half made, tried to climb from 32 of them to saddles, and drove the bonds from 20 other starts, and found 38 paths, repeats included. The choices were of these sorts: at an OH bonded to two Al, with that group's own hydrogen; at an OH bonded to two Al, with the proton of a neighbour, an OH bonded to two Al; at an OH bonded to two Al, with that group's own hydrogen, from a start that also touches an OH bonded to two Al. A second learned potential made 182 further searches for saddles and relaxed 200 poses of the adsorbed gas. The path that is given began as the second potential's proposal. 7 of the lowest paths were then tried in DFT. The record gives one that runs downhill from the gas if there is one, and otherwise the lowest, preferring those without side reactions. Each saddle has a negative curvature in DFT, and was followed down on both sides. A lower path, or another reaction altogether, may exist. Any barrier between the gas and the path's start wasn't searched for in DFT.", "zero_point_terms": "They are harmonic, from the vibrations of 18 atoms at and around the reacting bonds, with all the others held. Each is for r²SCAN+rVV10's own states, and needn't suit a method whose value is between others. None is given for a value whose free molecule isn't wholly among those atoms."}, "known_errors": ["This sort of step missed our check against measurements. Against 4 measured apparent activation energies, of silanes with silica's OH and of water with Al–CH₃, with zero-point terms added, r²SCAN+rVV10 was off by 0.27 eV on average (31% of their mean size), and too low in 2. On the same structures the error was 0.26 eV (30%) in HSE06-D3(BJ), 0.28 eV (33%) in rev-vdW-DF2, 0.48 eV (56%) in RPBE. Of 5 differences over 0.3 eV between those cases, r²SCAN+rVV10 had the right sign in 3, and was off by 0.45 eV (55%) on average. One reference was measured in supercritical CO₂, and one is our slope through two measured rates. No barrier of a metal precursor, or on a nitride, was checked. As a rough test of energies, one molecule's ligand exchanges in r²SCAN+rVV10 released this share of a whole cycle's measured heat, which includes the film's condensation: 72% for Al₂O₃.", "In 97 random steps of this kind, searched with one potential, a second search with twice the tries found a path more than 0.1 eV lower, or one with no barrier, in 16, where barriers averaged 0.9 eV. Three slower ones hadn't ended, and neither search can find a mechanism that wasn't among its routes.", "On our structures, mostly of non-metals, VASP's single points repeated 133 of r²SCAN+rVV10's barriers to 0.008 eV on average (1% of their mean size), and 159 reaction energies to 0.012 eV (1%). A finer k-mesh moved such values by under 0.01 eV on average (under 1%), and by 0.17 eV at most.", "Energies are electronic ones, extrapolated to no smearing, with no zero-point, thermal or entropy terms and no spin–orbit coupling. They hold for this slab and coverage, and the slab's size wasn't varied for this case."], "reacting_bonds": {"site_and_mechanism": "at an OH bonded to two Al, with the proton of a neighbour, an OH bonded to two Al", "bonds_to_form": ["H151–C166", "Ni155–O114"], "bonds_to_break": ["O128–H151"], "bonds_free_to_break_or_stay": ["Ni155–C166", "Ni155–C167", "Ni155–C168", "Ni155–C169", "Ni155–C170"]}, "outcome": "Two saddles were found on the path.", "values": [{"quantity": "barrier", "definition": "The energy of saddle 1 less that of the adsorbed complex. It's the path's largest rise from a minimum to a later saddle. The path itself starts 0.18 eV above the latter, and no barrier between those two was calculated.", "eV": {"r²SCAN+rVV10": 1.97, "HSE06-D3(BJ)": 1.79, "rev-vdW-DF2": 1.92, "RPBE": 2.11, "ωB97M-V": 1.92}, "agreement": "The slab's 4 methods with dispersion span 0.18 eV, or 9% of r²SCAN+rVV10's value.", "zero_point_term_to_add_eV": {"r²SCAN+rVV10": -0.07}}, {"quantity": "saddle's energy from the gas", "definition": "The energy of saddle 1 less that of the reactants apart. It's negative where the saddle lies below the gas's level.", "eV": {"r²SCAN+rVV10": 1.22, "HSE06-D3(BJ)": 0.96, "rev-vdW-DF2": 1.28, "RPBE": 2.34, "ωB97M-V": 1.1}, "agreement": "The slab's 4 methods with dispersion agree on the sign, and span 0.32 eV, or 26% of r²SCAN+rVV10's value. RPBE, without dispersion, has the same sign as r²SCAN+rVV10."}, {"quantity": "reverse barrier, out of an earlier well", "definition": "The energy of saddle 1 less that of intermediate 2. It's the largest such rise on the way back from the path's end. Intermediate 2 comes before the step's own change is complete, and from the path's end back to it the largest rise is only 0.11 eV in r²SCAN+rVV10.", "eV": {"r²SCAN+rVV10": 1.19, "HSE06-D3(BJ)": 1.28, "rev-vdW-DF2": 0.9, "RPBE": 0.58, "ωB97M-V": 1.21}, "agreement": "The slab's 4 methods with dispersion span 0.38 eV, or 32% of r²SCAN+rVV10's value.", "zero_point_term_to_add_eV": {"r²SCAN+rVV10": -0.01}}, {"quantity": "largest rise", "definition": "Each method's own largest rise from one state to a later one, between the reactants and the products, among the states that it calculated. In r²SCAN+rVV10 it's from the adsorbed complex to saddle 1.", "eV": {"r²SCAN+rVV10": 1.97, "HSE06-D3(BJ)": 1.79, "rev-vdW-DF2": 2.03, "RPBE": 2.34, "ωB97M-V": 1.92}, "agreement": "The slab's 4 methods with dispersion span 0.24 eV, or 12% of r²SCAN+rVV10's value.", "zero_point_term_to_add_eV": {"r²SCAN+rVV10": -0.07}}, {"quantity": "adsorption energy", "definition": "The energy of the adsorbed complex less that of the reactants apart. It's negative where the gas binds, before it reacts. Only places near the reacting sites were searched.", "eV": {"r²SCAN+rVV10": -0.75, "HSE06-D3(BJ)": -0.83, "rev-vdW-DF2": -0.64, "RPBE": 0.23, "ωB97M-V": -0.82}, "agreement": "The slab's 4 methods with dispersion agree on the sign, and span 0.19 eV, or 25% of r²SCAN+rVV10's value. RPBE, without dispersion, has the opposite sign to r²SCAN+rVV10."}, {"quantity": "reaction energy", "definition": "The energy of the products apart less that of the reactants apart. It's negative where the step releases energy. The surface after was relaxed from this path's end, and may not be in its lowest form.", "eV": {"r²SCAN+rVV10": 1.2, "HSE06-D3(BJ)": 0.96, "rev-vdW-DF2": 1.39, "RPBE": 1.78, "ωB97M-V": 0.99}, "agreement": "The slab's 4 methods with dispersion agree on the sign, and span 0.43 eV, or 36% of r²SCAN+rVV10's value. RPBE, without dispersion, has the same sign as r²SCAN+rVV10."}, {"quantity": "reaction energy to the lowest product found", "definition": "The same equation's energy, to the lowest product of a separate search over sites and conformers, which a learned potential proposed and DFT relaxed. No path to that product was calculated. This case's series take this value. Its route or site, before it relaxed: with the Ni set on two O of the face's, in a search over the places beside its anchor. In it O114 is bonded to Al110, Al100 and Ni155; Ni155 is bonded to O114, O128, O121, C166, C167, C168, C170 and C169.", "eV": {"r²SCAN+rVV10": 0.23, "HSE06-D3(BJ)": -0.03, "rev-vdW-DF2": 0.47, "RPBE": 0.88, "ωB97M-V": 0.0}, "agreement": "The slab's 4 methods with dispersion lie on both sides of zero, and span 0.50 eV, or 217% of r²SCAN+rVV10's value. RPBE, without dispersion, has the same sign as r²SCAN+rVV10."}, {"quantity": "reaction energy before anything leaves", "definition": "The energy of the path's end less that of the reactants apart.", "eV": {"r²SCAN+rVV10": 0.51, "HSE06-D3(BJ)": 0.2, "rev-vdW-DF2": 0.75, "RPBE": 1.91, "ωB97M-V": 0.3}, "agreement": "The slab's 4 methods with dispersion agree on the sign, and span 0.55 eV, or 108% of r²SCAN+rVV10's value. RPBE, without dispersion, has the same sign as r²SCAN+rVV10."}, {"quantity": "desorption energy of what leaves", "definition": "The energy of the products apart less that of the path's end. It includes the surface's relaxation afterwards, and no barrier to it was searched for.", "eV": {"r²SCAN+rVV10": 0.69, "HSE06-D3(BJ)": 0.76, "rev-vdW-DF2": 0.64, "RPBE": -0.12, "ωB97M-V": 0.69}, "agreement": "The slab's 4 methods with dispersion agree on the sign, and span 0.12 eV, or 17% of r²SCAN+rVV10's value. RPBE, without dispersion, has the opposite sign to r²SCAN+rVV10.", "zero_point_term_to_add_eV": {"r²SCAN+rVV10": -0.03}}], "rate_constants": {"about": "log₁₀ of rates in s⁻¹ over one saddle at one site, by harmonic transition-state theory. Each takes its method's energies, and r²SCAN+rVV10's quantum vibrations of the atoms that the zero-point terms cover, with those under 50 cm⁻¹ raised to that. The spread is that of the methods with dispersion. It isn't the whole error, since tunnelling, other paths, anharmonic motion and the other atoms' entropy are left out. None is given where a barrier is too low for the theory, or from a molecule that the method binds by under 3kT. They haven't been checked against measurements, and aren't rates of growth or etching.", "tables": [{"of": "From the adsorbed complex over saddle 1. The molecule can desorb instead, so this doesn't rank gases by how readily they react.", "rates": [{"celsius": 100, "log10_per_second": {"r²SCAN+rVV10": -12.8, "HSE06-D3(BJ)": -10.5, "rev-vdW-DF2": -12.2, "RPBE": null, "ωB97M-V": -12.1}, "spread_in_decades": 2.3}, {"celsius": 200, "log10_per_second": {"r²SCAN+rVV10": -7.3, "HSE06-D3(BJ)": -5.5, "rev-vdW-DF2": -6.8, "RPBE": null, "ωB97M-V": -6.8}, "spread_in_decades": 1.8}, {"celsius": 300, "log10_per_second": {"r²SCAN+rVV10": -3.8, "HSE06-D3(BJ)": -2.2, "rev-vdW-DF2": -3.3, "RPBE": null, "ωB97M-V": -3.3}, "spread_in_decades": 1.6}, {"celsius": 400, "log10_per_second": {"r²SCAN+rVV10": -1.2, "HSE06-D3(BJ)": 0.1, "rev-vdW-DF2": -0.9, "RPBE": null, "ωB97M-V": -0.8}, "spread_in_decades": 1.3}]}, {"of": "Backwards from intermediate 2 over saddle 1.", "rates": [{"celsius": 100, "log10_per_second": {"r²SCAN+rVV10": -3.5, "HSE06-D3(BJ)": -4.7, "rev-vdW-DF2": 0.4, "RPBE": null, "ωB97M-V": -3.7}, "spread_in_decades": 5.1}, {"celsius": 200, "log10_per_second": {"r²SCAN+rVV10": -0.1, "HSE06-D3(BJ)": -1.0, "rev-vdW-DF2": 3.0, "RPBE": null, "ωB97M-V": -0.2}, "spread_in_decades": 4.0}, {"celsius": 300, "log10_per_second": {"r²SCAN+rVV10": 2.2, "HSE06-D3(BJ)": 1.4, "rev-vdW-DF2": 4.7, "RPBE": null, "ωB97M-V": 2.0}, "spread_in_decades": 3.3}, {"celsius": 400, "log10_per_second": {"r²SCAN+rVV10": 3.7, "HSE06-D3(BJ)": 3.1, "rev-vdW-DF2": 5.9, "RPBE": null, "ωB97M-V": 3.6}, "spread_in_decades": 2.8}]}]}, "notes": ["Where two minima follow each other on the path, the saddle between them wasn't located. They can differ in conformation or in bonding."], "states": {"about": "All of these are r²SCAN+rVV10's, unless a key names another method. An atom's number is its place in the cell, and a bonded neighbour is any atom within about 1.3 times the sum of the covalent radii, which at a saddle can be a mere contact. Energies count from the surface before the step, with any arriving gas far away. An imaginary wavenumber is from DFT's curvature along a direction that the optimiser's model gave, so its size is a lower limit. Stiff vibrations are the harmonic ones above 1300 cm⁻¹, of the atoms around the reacting bonds alone. Atoms' moments are Hirshfeld's. A slab's gap and edges are those of the whole thin slab at its k-points, surface states and underside included, so they aren't the material's own. Where a molecule has no bound empty level, its LUMO is a state of its box. The dipole is the whole cell's, and is positive where its positive end is on top.", "in_order": [{"state": "the surface before the step", "is": "a minimum", "lengths_Å": {"O128–H151": 0.97}, "stiff_vibrations_per_cm": [3615, 3837], "bonded_neighbours_Å": {"O114": "H135 0.96, Al110 1.83, Al100 1.94", "O128": "H151 0.97, Al109 1.82, Al100 1.93", "H151": "O128 0.97"}, "bader_charges_e": {"O114": -1.43, "O128": -1.5, "H151": 0.62}, "gap_eV": {"r²SCAN+rVV10": 5.0, "HSE06-D3(BJ)": 5.69}, "band_edges_from_the_vacuum_eV": {"r²SCAN+rVV10": {"highest_filled": -5.57, "lowest_empty": -0.57}, "HSE06-D3(BJ)": {"highest_filled": -6.32, "lowest_empty": -0.63}}, "dipole_e_Å": 0.84}, {"state": "the arriving gas", "is": "a molecule of NiC₁₀H₁₀", "lengths_Å": {"Ni155–C166": 2.17, "Ni155–C167": 2.17, "Ni155–C168": 2.17, "Ni155–C169": 2.17, "Ni155–C170": 2.17}, "bonded_neighbours_Å": {"Ni155": "10 C at 2.17 to 2.17", "C166": "H171 1.08, C167 1.42, C170 1.42, Ni155 2.17", "C167": "H172 1.08, C166 1.42, C168 1.42, Ni155 2.17", "C168": "H173 1.08, C169 1.42, C167 1.42, Ni155 2.17", "C169": "H174 1.08, C170 1.42, C168 1.42, Ni155 2.17", "C170": "H175 1.08, C169 1.42, C166 1.42, Ni155 2.17"}, "bader_charges_e": {"Ni155": 0.83, "C166": -0.12, "C167": -0.12, "C168": -0.12, "C169": -0.12, "C170": -0.12}, "moments_muB": {"molecule": 2.0, "Ni155": 1.23}, "homo_lumo_gap_eV": {"r²SCAN+rVV10": 1.9, "HSE06-D3(BJ)": 3.51}}, {"state": "the adsorbed complex", "is": "a minimum off the path, the lowest that was found with the gas whole, which may lie at another site", "energy_eV": -0.75, "lengths_Å": {"Ni155–C166": 2.18, "Ni155–C167": 2.17, "Ni155–C168": 2.17, "Ni155–C169": 2.17, "Ni155–C170": 2.18, "H164–O130": 2.26, "H163–O127": 2.39}, "bonded_neighbours_Å": {"O127": "H150 0.97, Al108 1.82, Al99 1.93", "O130": "H153 0.97, Al111 1.82, Al102 1.93", "Ni155": "10 C at 2.17 to 2.18", "H163": "C158 1.08", "H164": "C159 1.08", "C166": "H171 1.08, C167 1.42, C170 1.42, Ni155 2.18", "C167": "H172 1.08, C166 1.42, C168 1.42, Ni155 2.17", "C168": "H173 1.08, C169 1.42, C167 1.42, Ni155 2.17", "C169": "H174 1.08, C168 1.42, C170 1.42, Ni155 2.17", "C170": "H175 1.08, C169 1.42, C166 1.42, Ni155 2.18"}, "bader_charges_e": {"O127": -1.5, "O130": -1.5, "Ni155": 0.82, "H163": 0.07, "H164": 0.1, "C166": -0.14, "C167": -0.12, "C168": -0.12, "C169": -0.12, "C170": -0.14, "sum over the atoms from the gas": 0.0}, "moments_muB": {"cell": 2.0, "Ni155": 1.23}, "gap_eV": {"r²SCAN+rVV10": 1.86, "HSE06-D3(BJ)": 3.46}, "dipole_e_Å": 0.77}, {"state": "the path's start", "is": "a minimum", "energy_eV": -0.57, "lengths_Å": {"H151–C166": 2.51, "Ni155–O114": 4.03, "O128–H151": 0.96, "Ni155–C166": 2.18, "Ni155–C167": 2.18, "Ni155–C168": 2.17, "Ni155–C169": 2.17, "Ni155–C170": 2.18}}, {"state": "saddle 1", "is": "a saddle", "energy_eV": 1.22, "lengths_Å": {"H151–C166": 2.4, "Ni155–O114": 2.66, "O128–H151": 0.96, "Ni155–C166": 3.87, "Ni155–C167": 2.77, "Ni155–C168": 2.03, "Ni155–C169": 3.17, "Ni155–C170": 4.06}, "angles_deg": {"O128–H151–C166": 152, "Ni155–C166–H151": 66, "C166–Ni155–O114": 84, "C167–Ni155–O114": 97, "C168–Ni155–O114": 100, "C169–Ni155–O114": 84, "C170–Ni155–O114": 79}, "imaginary_wavenumber_per_cm": 54, "bonded_neighbours_Å": {"O114": "H135 0.97, Al110 1.86, Al100 2.05", "O128": "H151 0.96, Al109 1.82, Al100 1.92", "H151": "O128 0.96", "Ni155": "C168 2.03, C159 2.14, C160 2.15, C158 2.16, C157 2.20, C156 2.22", "C166": "H171 1.08, C167 1.37, C170 1.44", "C167": "H172 1.08, C166 1.37, C168 1.47", "C168": "H173 1.09, C169 1.46, C167 1.47, Ni155 2.03", "C169": "H174 1.08, C170 1.37, C168 1.46", "C170": "H175 1.08, C169 1.37, C166 1.44"}, "bader_charges_e": {"O114": -1.43, "O128": -1.46, "H151": 0.57, "Ni155": 0.84, "C166": -0.08, "C167": -0.09, "C168": -0.25, "C169": -0.05, "C170": -0.06}, "moments_muB": {"cell": 2.0, "Ni155": 1.42, "C156": 0.12}, "gap_eV": {"r²SCAN+rVV10": 1.36, "HSE06-D3(BJ)": 2.82}, "dipole_e_Å": 0.66}, {"state": "intermediate 1", "is": "a minimum", "energy_eV": 1.13, "lengths_Å": {"H151–C166": 2.39, "Ni155–O114": 2.08, "O128–H151": 0.97, "Ni155–C166": 4.1, "Ni155–C167": 2.94, "Ni155–C168": 2.17, "Ni155–C169": 3.34, "Ni155–C170": 4.3}}, {"state": "intermediate 2", "is": "a minimum", "energy_eV": 0.03, "lengths_Å": {"H151–C166": 2.33, "Ni155–O114": 2.11, "O128–H151": 0.98, "Ni155–C166": 4.54, "Ni155–C167": 4.83, "Ni155–C168": 6.2, "Ni155–C169": 6.72, "Ni155–C170": 5.84}, "bonded_neighbours_Å": {"O114": "H135 0.97, Al110 1.86, Al100 2.23, Ni155 2.11", "O128": "H151 0.98, Al109 1.82, Al100 1.89", "H151": "O128 0.98", "Ni155": "O129 2.03, O122 2.09, O114 2.11, C160 2.16, C159 2.17, C156 2.18, C157 2.21, C158 2.21", "C166": "H171 1.08, C170 1.41, C167 1.42", "C167": "H172 1.08, C168 1.41, C166 1.42", "C168": "H173 1.08, C167 1.41, C169 1.41", "C169": "H174 1.08, C170 1.41, C168 1.41", "C170": "H175 1.08, C169 1.41, C166 1.41"}, "bader_charges_e": {"O114": -1.4, "O128": -1.5, "H151": 0.59, "Ni155": 1.07, "C166": -0.16, "C167": -0.15, "C168": -0.11, "C169": -0.13, "C170": -0.1}, "moments_muB": {"cell": 2.0, "Ni155": 1.46}, "gap_eV": {"r²SCAN+rVV10": 1.45, "HSE06-D3(BJ)": 2.85}, "dipole_e_Å": -0.2, "other_bonds_since_the_reactants": "O122–Ni155 and O129–Ni155 formed"}, {"state": "saddle 2", "is": "a saddle", "energy_eV": 0.63, "lengths_Å": {"H151–C166": 1.28, "Ni155–O114": 2.06, "O128–H151": 1.41, "Ni155–C166": 4.69, "Ni155–C167": 5.43, "Ni155–C168": 6.35, "Ni155–C169": 6.11, "Ni155–C170": 5.92}, "angles_deg": {"O128–H151–C166": 175, "Ni155–C166–H151": 67, "C166–Ni155–O114": 53, "C167–Ni155–O114": 59, "C168–Ni155–O114": 156, "C169–Ni155–O114": 150, "C170–Ni155–O114": 52}, "imaginary_wavenumber_per_cm": 567, "bonded_neighbours_Å": {"O114": "H135 0.97, Al110 1.87, Al100 2.20, Ni155 2.06", "O128": "Al109 1.78, Al100 1.83", "H151": "C166 1.28", "Ni155": "O129 2.03, O114 2.06, O122 2.11, C160 2.18, C159 2.18, C158 2.19, C157 2.20, C156 2.20", "C166": "H171 1.09, H151 1.28, C167 1.46, C170 1.46", "C167": "H172 1.08, C168 1.37, C166 1.46", "C168": "H173 1.08, C167 1.37, C169 1.44", "C169": "H174 1.08, C170 1.37, C168 1.44", "C170": "H175 1.08, C169 1.37, C166 1.46"}, "bader_charges_e": {"O114": -1.42, "O128": -1.55, "H151": 0.37, "Ni155": 1.09, "C166": -0.17, "C167": -0.07, "C168": -0.09, "C169": -0.07, "C170": -0.09}, "moments_muB": {"cell": 2.0, "Ni155": 1.48}, "gap_eV": {"r²SCAN+rVV10": 2.34, "HSE06-D3(BJ)": 3.82}, "dipole_e_Å": 0.21, "other_bonds_since_the_reactants": "O122–Ni155 and O129–Ni155 formed"}, {"state": "the path's end", "is": "a minimum", "energy_eV": 0.51, "lengths_Å": {"H151–C166": 1.12, "Ni155–O114": 2.02, "O128–H151": 2.0, "Ni155–C166": 5.14, "Ni155–C167": 6.16, "Ni155–C168": 5.8, "Ni155–C169": 5.81, "Ni155–C170": 6.16}, "bonded_neighbours_Å": {"O114": "H135 0.99, Al110 1.86, Al100 2.18, Ni155 2.02", "O128": "Al109 1.76, Al100 1.82", "H151": "C166 1.12", "Ni155": "O114 2.02, O129 2.04, O122 2.12, C158 2.19, C160 2.19, C159 2.19, C157 2.20, C156 2.20", "C166": "H171 1.10, H151 1.12, C167 1.49, C170 1.49", "C167": "H172 1.08, C168 1.35, C166 1.49", "C168": "H173 1.08, C167 1.35, C169 1.46", "C169": "H174 1.08, C170 1.35, C168 1.46", "C170": "H175 1.08, C169 1.35, C166 1.49"}, "bader_charges_e": {"O114": -1.44, "O128": -1.62, "H151": 0.17, "Ni155": 1.1, "C166": -0.05, "C167": -0.07, "C168": -0.05, "C169": -0.05, "C170": -0.06}, "moments_muB": {"cell": 2.0, "Ni155": 1.48}, "gap_eV": {"r²SCAN+rVV10": 2.37, "HSE06-D3(BJ)": 4.18}, "dipole_e_Å": 0.51, "other_bonds_since_the_reactants": "O122–Ni155 and O129–Ni155 formed"}, {"state": "the surface after the step", "is": "a minimum", "lengths_Å": {"Ni155–O114": 2.02}, "stiff_vibrations_per_cm": [3114], "bonded_neighbours_Å": {"O114": "H135 1.00, Al110 1.86, Al100 2.17, Ni155 2.02", "O128": "Al109 1.75, Al100 1.81", "Ni155": "O114 2.02, O129 2.05, O122 2.13, C158 2.19, C160 2.19, C159 2.19, C157 2.19, C156 2.20"}, "bader_charges_e": {"O114": -1.45, "O128": -1.65, "Ni155": 1.1}, "moments_muB": {"cell": 2.0, "Ni155": 1.48}, "gap_eV": {"r²SCAN+rVV10": 2.31, "HSE06-D3(BJ)": 4.14}, "band_edges_from_the_vacuum_eV": {"r²SCAN+rVV10": {"highest_filled": -4.8, "lowest_empty": -2.5}, "HSE06-D3(BJ)": {"highest_filled": -5.61, "lowest_empty": -1.47}}, "dipole_e_Å": 0.56, "other_bonds_since_the_reactants": "O122–Ni155 and O129–Ni155 formed"}, {"state": "the leaving gas", "is": "a molecule of C₅H₆", "lengths_Å": {"H151–C166": 1.1}, "bonded_neighbours_Å": {"H151": "C166 1.10", "C166": "H171 1.10, H151 1.10, C170 1.50, C167 1.50", "C167": "H172 1.08, C168 1.35, C166 1.50", "C168": "H173 1.08, C167 1.35, C169 1.46", "C169": "H174 1.08, C170 1.35, C168 1.46", "C170": "H175 1.08, C169 1.35, C166 1.50"}, "bader_charges_e": {"H151": 0.03, "C166": 0.02, "C167": -0.05, "C168": -0.04, "C169": -0.04, "C170": -0.05}, "homo_lumo_gap_eV": {"r²SCAN+rVV10": 4.15, "HSE06-D3(BJ)": 5.0}}]}, "structures": {"about": "Positions in Å of the reacting groups and the atoms that hold them, with the vacuum along +z. The slab is periodic in its plane, so two bonded atoms may be printed a cell apart. The minima and saddles are r²SCAN+rVV10's.", "the path's start": "Al100 1.79 5.19 11.38; Al109 3.59 3.12 11.70; Al110 2.71 7.79 11.72; O114 1.56 6.67 12.61; O122 -0.28 8.88 12.57; O128 3.17 4.64 12.62; O129 2.29 9.32 12.61; H135 1.93 6.50 13.48; H151 2.72 4.36 13.42; Ni155 1.78 6.36 16.63; C156 0.59 7.79 17.74; C157 1.47 8.49 16.88; C158 1.17 8.13 15.54; C159 0.08 7.20 15.58; C160 -0.27 6.99 16.94; H161 0.59 7.84 18.82; H162 2.26 9.16 17.19; H163 1.68 8.48 14.65; H164 -0.39 6.74 14.73; H165 -1.04 6.34 17.30; C166 2.42 4.40 15.90; C167 2.14 4.32 17.30; C168 3.03 5.20 17.97; C169 3.85 5.83 17.00; C170 3.47 5.34 15.72; H171 1.90 3.83 15.14; H172 1.38 3.70 17.76; H173 3.06 5.38 19.03; H174 4.61 6.57 17.19; H175 3.91 5.64 14.78", "saddle 1": "Al100 1.79 5.16 11.40; Al109 3.59 3.11 11.69; Al110 2.71 7.79 11.75; O114 1.67 6.66 12.80; O122 -0.25 8.85 12.52; O128 3.18 4.62 12.61; O129 2.28 9.32 12.62; H135 2.38 6.32 13.36; H151 2.89 4.38 13.50; Ni155 1.32 7.05 15.40; C156 0.26 7.09 17.35; C157 0.64 8.41 16.99; C158 0.01 8.73 15.76; C159 -0.74 7.60 15.35; C160 -0.57 6.58 16.32; H161 0.62 6.55 18.21; H162 1.30 9.06 17.55; H163 0.07 9.68 15.26; H164 -1.29 7.47 14.43; H165 -0.99 5.59 16.28; C166 3.35 3.78 15.78; C167 2.40 4.64 16.25; C168 2.91 6.01 16.14; C169 4.26 5.87 15.61; C170 4.52 4.54 15.42; H171 3.27 2.70 15.74; H172 1.44 4.36 16.68; H173 2.85 6.64 17.03; H174 4.94 6.69 15.44; H175 5.46 4.11 15.11", "saddle 2": "Al100 1.80 5.12 11.36; Al109 3.56 3.20 11.76; Al110 2.74 7.76 11.68; O114 1.61 6.78 12.80; O122 -0.27 9.00 12.72; O128 3.10 4.71 12.58; O129 2.29 9.29 12.62; H135 2.21 6.21 13.31; H151 3.09 4.42 13.96; Ni155 1.22 8.35 14.07; C156 2.15 9.25 15.85; C157 0.79 9.65 15.79; C158 -0.01 8.47 15.88; C159 0.85 7.36 15.97; C160 2.20 7.83 15.94; H161 3.01 9.90 15.78; H162 0.42 10.66 15.75; H163 -1.09 8.44 15.87; H164 0.54 6.32 16.04; H165 3.09 7.23 15.99; C166 3.15 4.24 15.23; C167 4.58 4.33 15.50; C168 5.07 3.08 15.75; C169 3.97 2.15 15.76; C170 2.81 2.84 15.50; H171 2.48 5.02 15.59; H172 5.15 5.26 15.46; H173 6.11 2.82 15.93; H174 4.05 1.08 15.93; H175 1.81 2.43 15.47", "the path's end": "Al100 1.80 5.12 11.35; Al109 3.54 3.25 11.81; Al110 2.74 7.75 11.67; O114 1.61 6.76 12.77; O122 -0.27 8.99 12.72; O128 3.07 4.75 12.59; O129 2.29 9.28 12.62; H135 2.23 6.12 13.21; H151 3.44 4.42 14.53; Ni155 1.23 8.28 14.05; C156 2.05 9.22 15.86; C157 0.64 9.37 15.86; C158 0.06 8.06 15.89; C159 1.12 7.12 15.90; C160 2.35 7.83 15.87; H161 2.77 10.02 15.82; H162 0.09 10.30 15.87; H163 -0.99 7.83 15.89; H164 1.01 6.04 15.89; H165 3.34 7.40 15.84; C166 3.68 4.02 15.55; C167 5.15 3.81 15.69; C168 5.40 2.49 15.82; C169 4.14 1.77 15.82; C170 3.12 2.65 15.70; H171 3.27 4.75 16.26; H172 5.88 4.61 15.68; H173 6.38 2.04 15.90; H174 4.04 0.69 15.90; H175 2.07 2.42 15.67"}, "run_times": ["search for the step's paths with the learned potential PET-MAD and D3(BJ) (175 atoms): 8,285 s on 16 vCPUs (AMD EPYC).", "first guesses at the step's saddles with the learned potential PET-MAD and D3(BJ) (175 atoms): 1,041 s on 16 vCPUs (AMD EPYC).", "searches for saddles and their ends with a learned potential, and not DFT, 3 runs (175 atoms): 47 to 360 s each on one shared H100.", "turning groups about their bonds, with no energies: 4 s on 4 vCPUs (AMD EPYC).", "relaxations with a learned potential, and not DFT, 2 runs (164 to 175 atoms): 43 s each on one shared H100.", "checks of the proposed structures with the learned potential PET-MAD and D3(BJ), 2 runs (175 atoms): 163 to 1,110 s each on 8 vCPUs (AMD EPYC).", "r²SCAN+rVV10 relaxation in our DFT code, with the learned potential PET-MAD choosing the steps, 12 runs (154 to 175 atoms): 34 to 651 s each on 16 vCPUs (AMD EPYC, Intel Xeon).", "r²SCAN+rVV10 single point in our DFT code, with a search for lower electronic states, 18 runs (154 to 175 atoms): 48 to 393 s each on 16 vCPUs (AMD EPYC, Intel Xeon).", "r²SCAN+rVV10 relaxation of a molecule in our DFT code, with the learned potential PET-MAD choosing the steps (21 atoms): 54 s on 16 vCPUs (AMD EPYC).", "r²SCAN+rVV10 single point of a molecule in our DFT code, with a search for lower electronic states (21 atoms): 27 s on 16 vCPUs (AMD EPYC).", "r²SCAN+rVV10 search for saddles and their ends in our DFT code, with the learned potential PET-MAD choosing the steps (175 atoms): 3,677 s on 16 vCPUs (AMD EPYC).", "search for the lowest product with the learned potential PET-MAD and D3(BJ) (175 atoms): 1,028 s on 16 vCPUs (AMD EPYC).", "relaxations with the learned potential PET-MAD and D3(BJ) (164 atoms): 196 s on 16 vCPUs (Intel Xeon).", "r²SCAN+rVV10 relaxation of a molecule in our DFT code, with the learned potential PET-MAD choosing the steps, 2 runs (11 atoms): 20 to 73 s each on 8 vCPUs (AMD EPYC, Intel Xeon).", "r²SCAN+rVV10 single point of a molecule in our DFT code, with a search for lower electronic states, 2 runs (11 atoms): 36 to 87 s each on 8 vCPUs (AMD EPYC, AMD EPYC 9755).", "rev-vdW-DF2 single point in our DFT code, with a search for lower electronic states, 3 runs (154 to 175 atoms): 30 to 126 s each on 16 vCPUs (AMD EPYC, AMD EPYC 9755, Intel Xeon).", "RPBE single point in our DFT code, with a search for lower electronic states, 3 runs (154 to 175 atoms): 27 to 97 s each on 16 vCPUs (AMD EPYC, AMD EPYC 9755, Intel Xeon).", "HSE06-D3(BJ) single point in our DFT code, with a search for lower electronic states, 3 runs (154 to 175 atoms): 18 to 27 s each on one H100.", "ωB97M-V single point in our DFT code, with a search for lower electronic states, 2 runs (164 to 175 atoms): 36 to 43 s each on one H100.", "rev-vdW-DF2 single point of a molecule in our DFT code, with a search for lower electronic states (21 atoms): 41 s on 16 vCPUs (Intel Xeon).", "RPBE single point of a molecule in our DFT code, with a search for lower electronic states (21 atoms): 28 s on 16 vCPUs (AMD EPYC).", "HSE06-D3(BJ) single point of a molecule in our DFT code, with a search for lower electronic states (21 atoms): 16 s on one H100.", "ωB97M-V single point of a molecule in our DFT code, with a search for lower electronic states (21 atoms): 22 s on one H100.", "rev-vdW-DF2 single point of a molecule in our DFT code, with a search for lower electronic states (11 atoms): 52 s on 8 vCPUs (Intel Xeon).", "RPBE single point of a molecule in our DFT code, with a search for lower electronic states (11 atoms): 13 s on 8 vCPUs (AMD EPYC).", "HSE06-D3(BJ) single point of a molecule in our DFT code, with a search for lower electronic states (11 atoms): 69 s on 8 vCPUs (Intel Xeon).", "ωB97M-V single point of a molecule in our DFT code, with a search for lower electronic states (11 atoms): 189 s on 8 vCPUs (Intel Xeon).", "ωB97M-V single point in our DFT code, with a search for lower electronic states (154 atoms): 21 s on one H200.", "rev-vdW-DF2 single points on 5 structures in our DFT code, with a search for lower electronic states (175 atoms): 454 s on 16 vCPUs (AMD EPYC).", "RPBE single points on 5 structures in our DFT code, with a search for lower electronic states (175 atoms): 420 s on 16 vCPUs (Intel Xeon).", "HSE06-D3(BJ) single points on 5 structures in our DFT code, with a search for lower electronic states (175 atoms): 96 s on one H100.", "ωB97M-V single points on 5 structures in our DFT code, with a search for lower electronic states (175 atoms): 298 s on one H100.", "r²SCAN+rVV10 force constants by finite differences in our DFT code, 8 runs (21 to 175 atoms): 297 to 5,182 s each on 16 vCPUs (AMD EPYC, AMD EPYC 9755, Intel Xeon).", "r²SCAN+rVV10 force constants by finite differences in our DFT code (11 atoms): 260 s on 8 vCPUs (AMD EPYC)."]}